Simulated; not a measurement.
{"formula": "Ba3Sr3Bi2N2", "space_group": "P6_3/mmc", "property": "dielectric response", "method": {"name": "r²SCAN perturbation theory for the field, and r²SCAN+rVV10 finite displacements for the vibrations, at 0 K", "program": "dft", "known_error": "In our tests against measurements, in r²SCAN, electronic permittivities of main-group and closed-shell compounds were typically 4% too high (65 crystals), and static ones from 20 to 40 were 16% off (20, mostly measured at room temperature)."}, "notes": ["In our tests on crystals that have gaps under 1.5 eV and no Pb or Bi, the electronic permittivity was up to 40% off.", "The indices and the reflectance, at normal incidence, hold well below the gap and above the vibrations, and the polarisability is by Clausius and Mossotti's relation. A single permittivity is a mean over directions, and the single index and the reflectance follow from the mean electronic permittivity. The principal indices are listed lowest first, and the birefringence is their spread.", "Tensors have x along a and y in the plane of a and b, and a Born tensor is that of the atom at its site's listed position, with a row for each direction of the field. An element's sites are numbered in the structure's order.", "The listed frequencies are harmonic, at Γ and transverse, with each degenerate set given once. Stability away from Γ wasn't calculated.", "The remaining notes are on the crystal's structure and ground state.", "The ground state's two gaps alone don't show whether spin–orbit coupling has inverted the bands.", "Without spin–orbit coupling, the gap in r²SCAN+rVV10 of a compound of Pb, Bi or Po can be far wider than the real one, as it is in PbTe and Bi₂Te₃.", "With spin–orbit coupling a gap in r²SCAN+rVV10 is usually too narrow, unless the bands are inverted, so it needn't be nearer the real one than the gap without."], "caution": "Some of these results are doubtful; see the notes after them.", "structure": {"cell": {"a": 7.496, "c": 12.632}, "sites": [["Ba", "6h", 0.8261, 0.6522, 0.25], ["Sr", "6g", 0.5, 0, 0], ["Bi", "2a", 0, 0, 0], ["Bi", "2c", "1/3", "2/3", 0.25], ["N", "4f", "1/3", "2/3", 0.6143]], "relaxed_in": "r²SCAN+rVV10", "starting_structure": "a calculated one from the Materials Project"}, "values": {"static_permittivity": 29.2, "electronic_permittivity": 9.38, "ionic_permittivity": 19.8, "refractive_index": 3.06, "principal_refractive_indices": [3.04, 3.075, 3.075], "birefringence": 0.035, "reflectance_below_the_gap": 0.258, "electronic_polarisability_Å3_per_formula_unit": 54.0, "static_permittivity_tensor": [[26.7, 0, 0], [0, 26.7, 0], [0, 0, 34.1]], "electronic_permittivity_tensor": [[9.45, 0, 0], [0, 9.45, 0], [0, 0, 9.24]], "born_charges_e": [{"site": "Ba", "mean": 2.57, "tensor": [[2.36, 0, 0], [0, 2.93, 0], [0, 0, 2.4]]}, {"site": "Sr", "mean": 2.59, "tensor": [[2.6, 0, 0], [0, 2.37, 0.03], [0, 0.28, 2.81]]}, {"site": "Bi1", "mean": -3.29, "tensor": [[-3.4, 0, 0], [0, -3.4, 0], [0, 0, -3.06]]}, {"site": "Bi2", "mean": -3.22, "tensor": [[-3.3, 0, 0], [0, -3.3, 0], [0, 0, -3.06]]}, {"site": "N", "mean": -4.49, "tensor": [[-4.35, 0, 0], [0, -4.35, 0], [0, 0, -4.76]]}], "infrared_active_frequencies_cm-1": [41, 50, 60, 66, 70, 88, 113, 119, 138, 186, 231, 287], "permittivity_that_each_adds": [0.21, 2.73, 5.16, 1.99, 1.7, 0.73, 0.01, 0.0, 0.0, 0.38, 3.18, 3.72], "other_optical_frequencies_cm-1": [15, 33, 45, 49, 51, 54, 57, 62, 66, 73, 73, 73, 97, 103, 106, 107, 135, 139, 142, 189, 234, 320, 347, 360, 380, 409], "highest_polar_longitudinal_frequency_cm-1": 364}, "ground_state": {"method": "r²SCAN+rVV10", "program": "dft", "energy_above_hull_meV_per_atom": 11, "magnetic_order": "none"}, "notes_on_the_results": {"notes": ["The least direct gap is only 0.98 eV in r²SCAN+rVV10, whose gaps are usually too narrow, and spin–orbit coupling is left out, so the electronic permittivity and the figures that follow from it may be far off.", "Of the 19.8 that the ions add to the mean permittivity, 5.16 comes from the vibration at 60 cm⁻¹ (kinetic energy 75% Bi and 19% Sr), 3.72 from that at 287 cm⁻¹ (97% N) and 3.18 from that at 231 cm⁻¹ (93% N). The lowest vibration that adds 0.1 or more is at 41 cm⁻¹ (64% Sr, 20% Ba and 15% Bi), and adds 0.21. The polar vibrations' mean frequency, weighted by what each adds and taken over inverse squares, is 74 cm⁻¹.", "The lowest optical vibration's kinetic energy is 71% Sr and 26% Ba, and the highest one's 100% N.", "The lowest frequency is too near zero to tell whether the crystal would distort, since for such a vibration a real one under 20 cm⁻¹ can't be told from an imaginary one.", "Spin–orbit coupling may invert the bands, and these values, which leave it out, could then be far off.", "The structure's symmetry forbids piezoelectricity."]}, "run_times": {"this_property": ["r²SCAN+rVV10 finite-difference Γ-point phonons with their ground state (20 atoms, 75 k-points): 3.5 min on 16 vCPUs (AMD EPYC).", "r²SCAN DFPT permittivity and Born charges with their ground state (20 atoms, 75 k-points, further k-points of its own for the field's response): 2.2 min on 16 vCPUs (AMD EPYC).", "Together these used 92 vCPU-minutes."]}}